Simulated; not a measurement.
{"formula": "Co2FeGa", "space_group": "P4/mmm", "property": "phonon-limited electrical resistivity", "method": {"name": "Harmonic phonons and their coupling to each spin's electrons by linear response in PBEsol, without spin–orbit coupling, and then the Boltzmann equation with the spins held in the ground state's order, whose result our own script scales to the converged plasma energies", "program": "dft", "known_error": "It leaves out magnons and disorder of the spins, and in our tests it gave 0.24 to 0.79 times the measured resistivities of seven magnets that are ordered at 300 K, and Fe's current a polarisation of 21%, against 77% measured in a film (arXiv:2412.20531)."}, "notes": ["The mesh of phonons stands for a supercell 12 Å wide.", "The resistivity that is given without an axis is the inverse of the conductivity's mean over directions, any mean free path is a mean too, and each plasma energy a root mean square.", "Magnons and disorder of the spins are left out. They add to the resistivity and mix the two spins' currents, the more so the nearer the ordering temperature is, which isn't calculated here.", "A magnet's phonons are interpolated plainly, with no correction from the mesh for the Fermi surface, which can put λ a fifth or more off.", "These numbers are for spins that are held in order, which can itself make directions differ. If the real crystal orders only below 300 K, or not at all, then at 300 K its current isn't polarised, and any disordered moments may scatter more than the phonons do.", "It's in PBEsol since we don't run r²SCAN's linear response on magnets.", "The remaining notes are on the crystal's structure and ground state.", "r²SCAN puts the magnetic metals Cr, Fe and Co too low in energy beside many of their compounds, so one that has been made can seem unstable, most of all where that element is among its competing phases.", "r²SCAN can give a metal moments that are too large, or that the real one lacks, and can choose the wrong order."], "caution": "Some of these results are doubtful; see the notes after them.", "values": {"resistivity_300K_microohm_cm": 11, "resistivity_by_axis_300K_microohm_cm": {"a": 12, "c": 9.7}, "current_weighted_mean_free_path_300K_nm": 14, "currents_spin_polarisation_towards_the_majority_percent": 70, "largest_size_of_that_polarisation_along_any_direction_percent": 76, "carriers_by_spin": {"majority": {"plasma_energy_eV": 4.0, "states_at_fermi_level_per_eV_per_atom": 0.24, "electron_phonon_coupling_lambda": 0.17, "transport_electron_phonon_coupling": 0.2}, "minority": {"plasma_energy_eV": 1.4, "states_at_fermi_level_per_eV_per_atom": 0.15, "electron_phonon_coupling_lambda": 0.11, "transport_electron_phonon_coupling": 0.13}}}, "measured": ["Measured on Co2FeGa (Fm-3m): resistivity 20 μΩ cm (polycrystal, 295 K, DC four-terminal)."], "structure": {"cell": {"a": 3.985, "c": 2.891}, "sites": [["Co", "2e", 0, 0.5, 0.5], ["Fe", "1a", 0, 0, 0], ["Ga", "1c", 0.5, 0.5, 0]], "relaxed_in": "r²SCAN", "starting_structure": "a calculated one from the Open Quantum Materials Database"}, "ground_state": {"method": "r²SCAN", "program": "dft", "energy_above_hull_meV_per_atom": 47, "magnetic_order": "ferromagnetic"}, "notes_on_the_results": {"notes": ["The values aren't for the structure given, but for the one to which it relaxes again in PBEsol, where its volume is 2.2% smaller. The moments within its atoms' spheres are 10% below the ground state's, and its net moment is 4.90 μB per formula unit, against the ground state's 5.14.", "The current is shared between the spins by Ziman's formula, as if only phonons scattered, and no collision flipped a spin. Its polarisation is then +70% in the mean over directions, and runs from +59% to +76% with the direction.", "Any mean free path isn't scaled to the converged plasma energies, and its convergence wasn't checked. With an eighth of the points on the mesh for the Fermi surface, the resistivity differs by up to 6%. For any spin that carries much of the current, the full mesh's density of states is within 3% of the converged one. The phonons' own mesh wasn't refined. At q = (0.5, 0, 0), q = (0.5, 0, 0.5), q = (0.5, 0.5, 0) and q = (0.5, 0.5, 0.5) in the reciprocal axes of the cell that is given, where a distortion would double the primitive cell, the phonons are merely interpolated, so an instability there could be missed.", "The remaining notes are on the crystal's structure and ground state.", "The crystal lies 47 meV per atom above another structure of this formula, a measured one (COD 1524168) in space group Fm-3m."]}, "run_times": {"this_property": ["PBEsol single point (4 atoms, 180 k-points, spin-polarised): 6 s on 4 vCPUs (Intel Xeon).", "PBEsol relaxation (4 atoms, 784 k-points, spin-polarised, 6 steps): 19 s on 4 vCPUs (Intel Xeon).", "PBEsol relaxation (4 atoms, 4,608 k-points, spin-polarised, 7 steps): 23 s on 16 vCPUs (Intel Xeon).", "PBEsol DFPT electron–phonon coupling with its ground state and Boltzmann resistivity (4 atoms, 972 k-points, 36-point q-mesh, 18,432-point fine k- and q-mesh, spin-polarised): 17 min on 60 vCPUs (Intel Xeon).", "Together these used 17 vCPU-hours."]}}